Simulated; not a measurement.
{"formula": "Fe4PtAl5", "space_group": "P4/mmm", "property": "magnetic ground state among collinear orders", "method": {"name": "r²SCAN", "program": "dft", "known_error": "On metals of V to Ni other than oxides and halides in our tests, it told rightly whether a magnet has a net moment or is an antiferromagnet in 82 of 96, made strong magnets' net moments 14% too large on average, and gave moments to 13 of 22 that have no magnetic order. Its competing phases and elements may have used any of our builds. Put on one zero, their energies agreed within 0.13 meV per atom in nine of ten, but about one magnetic run in fifty ended in another state."}, "notes": ["The moments are spins alone, and a site's is that within a sphere whose radius is about 0.4 of its atom's shortest bond.", "A label such as Fe1 counts that element's sites, in the structure's order.", "The values with spin–orbit coupling rest on a further run, with no atom moved and the spins started along c. All the others leave it out.", "r²SCAN puts the magnetic metals Cr, Fe and Co too low in energy beside many of their compounds, so one that has been made can seem unstable, most of all where that element is among its competing phases.", "Plain r²SCAN's moments in the antiferromagnetic metals that we tested were about right where the measured ones are large, but 1 to 2 μB too high where those are about 2 μB or less. Plain r²SCAN also gives moments, small or large, to many metals that have no magnetic order."], "caution": "Some of these results are doubtful; see the notes after them.", "values": {"magnetic_order": "antiferromagnetic", "kind_of_order_is_decided_in_this_method": true, "net_moment_μB_per_formula_unit": 0.0, "site_moments_μB": {"Fe1": [1.74, -1.74], "Fe2": [2.21, -2.21], "Pt": [0.09, -0.09]}, "with_spin_orbit": {"sizes_of_spin_moments_μB": {"Fe": {"from": 1.74, "to": 2.21}}}, "without_it_on_the_same_k_points": {"sizes_of_spin_moments_μB": {"Fe": {"from": 1.75, "to": 2.21}}}, "list_of_orders": [{"order": "the ground state's order (spins opposed in none of the Fe2–Fe2 pairs at 2.68 Å, none of the Fe1–Fe2 pairs at 2.79 Å, all of the Fe1–Fe1 pairs at 2.99 Å and none at 5.97 Å)", "energy_meV_per_magnetic_atom": -134}, {"order": "spins opposed in none of the Fe2–Fe2 pairs at 2.68 Å, none of the Fe1–Fe2 pairs at 2.79 Å, all of the Fe1–Fe1 pairs at 2.99 Å and 1/5 at 5.97 Å", "energy_meV_per_magnetic_atom": -119}, {"order": "spins opposed in none of the Fe2–Fe2 pairs at 2.68 Å, all of the Fe1–Fe2 pairs at 2.79 Å, all of the Fe1–Fe1 pairs at 2.99 Å and none at 5.97 Å (0.9 to 2.2 μB on Fe)", "energy_meV_per_magnetic_atom": -93}, {"order": "spins opposed in all of the Fe2–Fe2 pairs at 2.68 Å, none of the Fe1–Fe2 pairs at 2.79 Å, all of the Fe1–Fe1 pairs at 2.99 Å and 1/5 at 5.97 Å", "energy_meV_per_magnetic_atom": -7.8}, {"order": "parallel spins", "energy_meV_per_magnetic_atom": 0}]}, "structure": {"cell": {"a": 2.988, "c": 14.219}, "sites": [["Fe", "2g", 0, 0, 0.2097], ["Fe", "2g", 0, 0, 0.4059], ["Pt", "1a", 0, 0, 0], ["Al", "1d", 0.5, 0.5, 0.5], ["Al", "2h", 0.5, 0.5, 0.1126], ["Al", "2h", 0.5, 0.5, 0.3035]], "relaxed_in": "r²SCAN", "starting_structure": "a calculated one from the Alexandria database"}, "ground_state": {"method": "r²SCAN", "program": "dft", "energy_above_hull_meV_per_atom": 91}, "notes_on_the_results": {"notes": ["By their coarse meshes of k-points, the list's energies can be several meV off.", "Spins are parallel out to 2.79 Å, and opposed in all of the Fe1–Fe1 pairs at 2.99 Å and in all of the Fe2–Fe2 pairs at 2.99 Å. The spins form alternating (110) layers, 2.1 Å apart.", "This is the lowest state found from 41 collinear starts. The list's distances and energies, per Fe, are from rougher runs with fewer k-points, on one structure close to the final one. With the two compared states relaxed and with the full k-points, this state lies 72 meV per Fe below parallel spins. The list leaves out further states, from −2.3 up."]}}